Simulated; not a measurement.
{"title": "Selective deposition: binding and first reactions of Ru(chd)(CO)₃ [tricarbonyl(1,3-cyclohexadiene)ruthenium] on bare Co(0001)", "notation": "A star marks what is bound to the surface. chd is 1,3-cyclohexadiene and CO is carbonyl.", "series": [{"series": "Selective deposition: Ru(chd)(CO)₃ [tricarbonyl(1,3-cyclohexadiene)ruthenium] on each surface", "what_changes": "the surface"}, {"series": "Selective deposition: each precursor on bare Co(0001)", "what_changes": "the precursor"}], "method": {"slab": "The slab was cut from the bulk crystal, with 4 atomic layers. The lowest 2 are held at the bulk's places. For this record DFT relaxed all but the 32 held atoms of the slab's 64 (Co₆₄), in a periodic cell of 9.85 by 9.85 Å at 120° (0.84 nm²) that is 27.5 Å high.", "dft": "Plane-wave PAW DFT in our DFT code, with a cutoff of 540 eV (around which the plane waves fade out), a 3×3 mesh of k-points shifted from Γ by 0.5 and 0.5 of a step, Gaussian smearing of 0.2 eV and a dipole correction. Each gas is one molecule in a box, at the same cutoff. Structures were converged on r²SCAN+rVV10's own forces, to 0.03 eV/Å unless a doubt says otherwise, by our optimiser, in which a learned potential only chooses the next point. Each energy is then a single point with a search for lower electronic states, magnetic ones included. That search keeps the slab's magnetic order.", "search_for_poses": "Poses of the whole molecule were proposed by the learned potential PET-MAD-S 1.6.0, the learned potential PET-OMat-S 1.0.0 and another learned potential, from 320 starts and by brief heating. DFT relaxed 7 of the lowest. The bound state is the lowest that stayed whole, of those and of the reactions' own starts, and a lower one may exist.", "search_for_reactions": "The sorts of reaction were chosen by rule, from the molecule's groups and the face's sites. Each was searched with the potential PET-MAD (PET-MAD-S 1.6, learned from r²SCAN without spin), with D3(BJ) added, from many docked starts at a few sites of each kind and from the lowest poses, by climbing from half-made bonds and by driving them. DFT followed the likeliest paths of the likeliest sorts, going by their tops and by how firmly their products are held. A product is its own path's, where one was joined, and a lower one may lie at another site. A saddle has a negative curvature in DFT, and was followed down on both sides. No barrier was searched for between the gas, the bound state and a path's own start. A lower path, or another reaction altogether, may exist.", "warnings": "The optimiser's points go through the program's interface for dynamics, which can warn of a trajectory's energy whenever the search jumps to an unrelated structure. A real change of electronic state at a given structure shows against its single point, and is then listed as a doubt.", "states": "All of these are r²SCAN+rVV10's, unless a key names another method. An atom's number is its place in the cell, and a bonded neighbour is any atom within about 1.3 times the sum of the covalent radii, which at a saddle can be a mere contact. Energies count from the surface before the step, with any arriving gas far away. An imaginary wavenumber is from DFT's curvature along a direction that the optimiser's model gave, so its size is a lower limit. Atoms' moments are Hirshfeld's. Where a molecule has no bound empty level, its LUMO is a state of its box. A d band's centre is taken from 10 eV below the Fermi level to 5 eV above. The dipole is the whole cell's, and is positive where its positive end is on top. Lists of vibrations hold the other atoms still, and so can give a smaller imaginary one. Positions are those of the molecule and the atoms that hold it, with the vacuum along +z."}, "known_errors": ["This method's transition states missed our check against measurements: r²SCAN+rVV10 put 18 of 19, mostly of small molecules on silicon and metals, lower against the gas than experiments do, and was off by 0.38 eV on average (76% of their mean size, or 3.7 decades in a rate at 250 °C), and rev-vdW-DF2 by 0.30 eV (59%). A second check judged r²SCAN+rVV10's mean errors by pass marks that we fixed beforehand. Its measurements are mostly of small molecules, and its desorptions mostly of weakly bound ones, near 200 K. The 55 free-energy barriers to desorption from metals were 22% off, mostly too high, which passes, but is no better than guessing one value for all (rev-vdW-DF2 was 30% off, mostly too low, and misses). Without Au and Ag r²SCAN+rVV10's error is 32%, which would miss. The 31 on bare oxides and graphite were 18% off, which passes (rev-vdW-DF2 was 29% off, and misses). The 20 prefactors of desorption were 1.5 decades off, mostly too high, which only just passes, but is no better than guessing one value for all. The 16 free-energy barriers to a first reaction on metals were 26% off, mostly too low, which misses (rev-vdW-DF2 was 26% off, mostly too low, and misses). The 14 free-energy barriers to a layer's decomposition on metals were 51% off, mostly too high, which misses, and is no better than guessing one value for all (rev-vdW-DF2 was 50% off, and misses). The worst was four times too high, in a perfect layer that left its fragments no free site, and 3 more layers gave no value. The 10 chances that a precursor reacts at a collision were 4.2 decades off, too high in 8, which misses, and is no better than guessing one value for all (rev-vdW-DF2 was 4.0 decades off, too high in 8, and misses). About half of those references are our estimates from the dose that saturates a face, whereas the calculation is for its best site. The 12 chances that H₂ or CH₄ reacts at a collision with a metal were 1.6 decades off, too high in 12, which passes (rev-vdW-DF2 was 1.0 decades off, too high in 10, and passes). The 43 full layers' densities were 27% off, which misses. On metals the outcome was right for 42 of 43 molecules that react on heating, and 18 of 27 that leave whole, which misses. Another 5 of its slowest cases hadn't ended. No rate was checked for a precursor of Mo, Ru or Hf, on a native oxide, or for any precursor on a layer.", "In r²SCAN+rVV10, 39 bound states moved by 0.02 eV on average (1% of the binding), and by 0.2 eV at most. The tops of 34 fastest reactions moved by 0.11 eV (11% of the barrier): four were lower by 0.1 to 0.5 eV, and three were higher, the worst by 0.8 and 1.2 eV. Once a slower reaction's top fell by 0.5 eV, which made it the fastest. Both searches share their potentials and their rules for sites, so they can miss the same path.", "Four cases with cobalt's spin, three of them on its oxide, were repeated in VASP as r²SCAN+rVV10 single points. Of their 14 energies, 12 agree within 0.03 eV (by 1% of their mean size, on average). The other two are 0.4 and 1.1 eV higher in VASP (32% and 24%), which kept another spin in the first, and probably another electronic state in the second. Two repeats on the metal didn't finish.", "Outside the rates, energies are electronic ones, extrapolated to no smearing, with no zero-point, thermal or entropy terms and no spin–orbit coupling. They hold for this slab and coverage, and the slab's size wasn't varied for this case.", "The face is one ideal slab, without steps, defects or impurities other than any that its description names, and it carries one such molecule in each cell.", "These are calculated steps on ideal slabs, and no forecast of whether or where a film grows, even where the methods agree. A rule that we built on such steps called 22 of 50 published cases of selective deposition rightly (44%), where always saying “no selectivity” gets 25."], "binding": {"value": {"quantity": "adsorption energy, which is negative where it binds. With its sign turned it's the barrier to desorption, if none lies in the way of adsorption", "eV": {"r²SCAN+rVV10": -2.82, "optB88-vdW": -2.42, "rev-vdW-DF2": -2.6, "RPBE": 0.02}}, "relaxed_poses_above_the_lowest_in_r²SCAN+rVV10_eV": "0.00, 0.04, 0.12, 0.16, 1.98, 1.98, 1.98. These are the relaxations' own energies, before any search for a lower magnetic state.", "held_by": "8 bonds between its C and the face's Co, 3 bonds between its Ru and the face's Co and 4 bonds between its O and the face's Co", "shortest_distances_Å": {"its C to the face's Co": 1.85, "its Ru to the face's Co": 2.57, "its O to the face's Co": 2.15}, "its_most_stretched_bond": "Ru–C, by 13%", "states": {"the surface alone": {"bonded_neighbours_Å": {"Co49": "9 Co at 2.39 to 2.46", "Co53": "9 Co at 2.39 to 2.46"}, "bader_charges_e": {"Co49": -0.02, "Co53": -0.02}, "moments_muB": {"cell": 114.57, "Co49": 1.8, "Co53": 1.8}, "work_function_eV": 5.11, "d_band_centres_from_the_fermi_level_eV": {"Co49": -1.72, "Co53": -1.72}, "cell's_moment_by_method_muB": {"r²SCAN+rVV10": 114.6, "rev-vdW-DF2": 106.6, "optB88-vdW": 106.2, "RPBE": 107.5}, "dipole_e_Å": 0.02}, "the free molecule": {"bonded_neighbours_Å": {"Ru65": "C80 1.91, C82 1.91, C84 1.91, C69 2.19, C70 2.19, C68 2.22, C71 2.22", "C80": "O81 1.15, Ru65 1.91", "C82": "O83 1.15, Ru65 1.91"}, "bader_charges_e": {"Ru65": 0.85, "C80": 1.0, "C82": 0.99}, "homo_lumo_gap_eV": {"r²SCAN+rVV10": 4.21}}, "the bound molecule": {"bonded_neighbours_Å": {"Co49": "C82 1.92, 9 Co at 2.38 to 2.55", "Co53": "C80 1.85, 9 Co at 2.35 to 2.58, Ru65 2.57", "Ru65": "C80 1.99, C84 2.07, C82 2.16, C70 2.16, C69 2.18, C71 2.20, C68 2.26, Co53 2.57, Co52 2.57, Co56 2.86", "C80": "O81 1.24, Co53 1.85, Co57 2.21, Ru65 1.99", "C82": "O83 1.23, Co49 1.92, Co52 2.08, Co64 2.11, Ru65 2.16"}, "bader_charges_e": {"Co49": 0.12, "Co53": 0.02, "Ru65": 0.68, "C80": 0.43, "C82": 0.41, "sum over the atoms from the gas": -1.62}, "moments_muB": {"cell": 113.75, "Co49": 1.53, "Co53": 1.38, "Ru65": 0.06, "C80": -0.08, "C82": -0.1}, "work_function_eV": 4.02, "dipole_e_Å": 0.53}}, "vibrations": {"method": "r²SCAN+rVV10, harmonic, with imaginary wavenumbers written as negative", "moving_atoms": "C9H8O3Ru", "zero_point_energy_less_the_reactants_eV": -0.06, "wavenumbers_per_cm": [3189, 3178, 3135, 3127, 3083, 3070, 3001, 2987, 1534, 1505, 1499, 1483, 1460, 1453, 1447, 1425, 1359, 1338, 1279, 1255, 1203, 1158, 1132, 1088, 1036, 1025, 1017, 978, 937, 895, 876, 856, 843, 804, 635, 580, 567, 545, 492, 451, 436, 404, 388, 371, 363, 349, 326, 320, 293, 284, 254, 249, 242, 214, 161, 153, 144, 138, 110, 97, 71, 54, 46]}, "positions_Å": "Co49 1.28 17.77 12.16; Co51 3.70 13.47 12.04; Co52 2.42 15.56 12.10; Co53 3.64 17.83 11.92; Co56 4.89 15.67 12.20; Co57 6.21 17.79 12.04; Co58 4.95 19.95 12.06; Co64 -0.06 15.61 12.04; Ru65 3.20 16.79 14.23; C66 5.04 17.54 16.59; C67 4.07 18.73 16.50; C68 2.78 18.33 15.83; C69 2.18 17.08 16.13; C70 3.06 15.97 16.22; C71 4.43 16.30 15.97; H72 5.30 17.31 17.63; H73 5.98 17.77 16.08; H74 3.82 19.10 17.50; H75 4.53 19.56 15.97; H76 2.12 19.14 15.53; H77 1.11 16.94 16.15; H78 2.70 14.96 16.33; H79 5.11 15.46 15.83; C80 4.57 18.03 13.51; O81 5.49 18.80 13.86; C82 1.18 16.43 13.53; O83 0.26 15.90 14.15; C84 3.68 14.88 13.59; O85 3.75 13.81 14.19"}, "reactions": [{"sort": "scission of one of its C–H bonds", "equation": "Ru(chd)(CO)₃ → C₉H₇O₃Ru* + H*, by C–H scission", "reacting_bonds": {"where_the_path's_search_began": "at a C bonded to two C and two H, over one Co atom", "bonds_to_break": ["C67–H75"], "pairs_that_the_search_drew_together": ["H75–Co62", "C67–Co62"]}, "outcome": "One saddle was found on the path.", "doubts": ["Some of these results are doubtful; see the notes after them."], "values": [{"quantity": "barrier, from the bound molecule to the highest saddle", "eV": {"r²SCAN+rVV10": 0.54, "optB88-vdW": 0.57, "rev-vdW-DF2": 0.54, "RPBE": 0.77}, "agreement": "The slab's 3 methods with dispersion span 0.03 eV, or 6% of r²SCAN+rVV10's value."}, {"quantity": "energy of the highest saddle, from the reactants apart", "eV": {"r²SCAN+rVV10": -2.29, "optB88-vdW": -1.85, "rev-vdW-DF2": -2.06, "RPBE": 0.79}}, {"quantity": "reaction energy with all the products on the surface, from the reactants apart", "eV": {"r²SCAN+rVV10": -2.66, "optB88-vdW": -2.24, "rev-vdW-DF2": -2.4, "RPBE": 0.45}}], "states": [{"state": "the path's start", "is": "a minimum", "energy_eV": -2.73, "lengths_Å": {"C67–H75": 1.12, "H75–Co62": 1.92, "C67–Co62": 2.61}, "bonded_neighbours_Å": {"Co62": "9 Co at 2.37 to 2.49", "C67": "H74 1.09, H75 1.12, C68 1.52, C66 1.53", "H75": "C67 1.12"}, "bader_charges_e": {"Co62": 0.09, "C67": 0.03, "H75": -0.04, "sum over the atoms from the gas": -1.25}, "moments_muB": {"cell": 114.71, "Co62": 1.82, "C67": 0.0, "H75": 0.0}, "work_function_eV": 4.25, "dipole_e_Å": 0.42, "other_bonds_since_the_reactants": "Co49–C80, Co49–O81, Co55–C82, Co55–O83, Co57–Ru65, Co57–C68, Co57–C69, Co58–C68 and 5 more formed, and Ru65–C68 and Ru65–C69 parted"}, {"state": "the saddle", "is": "a saddle", "energy_eV": -2.29, "lengths_Å": {"C67–H75": 1.55, "H75–Co62": 1.57, "C67–Co62": 2.15}, "imaginary_wavenumber_per_cm": 976, "bonded_neighbours_Å": {"Co62": "H75 1.57, C67 2.15, C68 2.26, 9 Co at 2.44 to 2.53", "C67": "H74 1.09, C68 1.46, C66 1.53, Co62 2.15", "H75": "Co62 1.57"}, "bader_charges_e": {"Co62": 0.13, "C67": -0.1, "H75": -0.13, "sum over the atoms from the gas": -1.4}, "moments_muB": {"cell": 114.32, "Co62": 1.45, "C67": -0.04, "H75": -0.01}, "work_function_eV": 4.23, "dipole_e_Å": 0.43, "other_bonds_since_the_reactants": "Co49–C80, Co49–O81, Co55–C82, Co57–Ru65, Co57–C68, Co57–C69, Co58–C68, Co58–H76 and 6 more formed, and Ru65–C68 and Ru65–C69 parted"}, {"state": "the path's end", "is": "a minimum", "energy_eV": -2.66, "lengths_Å": {"C67–H75": 2.38, "H75–Co62": 1.7, "C67–Co62": 2.11}, "bonded_neighbours_Å": {"Co62": "H75 1.70, C67 2.11, 9 Co at 2.47 to 2.63", "C67": "H74 1.09, C68 1.42, C66 1.51, Co62 2.11", "H75": "Co62 1.70, Co50 1.72, Co51 1.72"}, "bader_charges_e": {"Co62": 0.23, "C67": -0.12, "H75": -0.33, "sum over the atoms from the gas": -1.55}, "moments_muB": {"cell": 114.28, "Co62": 1.54, "C67": -0.09, "H75": -0.01}, "work_function_eV": 4.3, "dipole_e_Å": 0.4, "other_bonds_since_the_reactants": "Co49–C80, Co49–O81, Co50–H75, Co51–H75, Co55–C82, Co57–Ru65, Co57–C68, Co57–C69 and 7 more formed, and Ru65–C68 and Ru65–C69 parted"}], "vibrations_at_its_top": {"method": "r²SCAN+rVV10, harmonic, with imaginary wavenumbers written as negative", "moving_atoms": "C9H8CoO3Ru", "zero_point_energy_less_the_reactants_eV": -0.28, "wavenumbers_per_cm": [3162, 3136, 3088, 3071, 3047, 2963, 2580, 2005, 1742, 1645, 1580, 1476, 1451, 1408, 1379, 1364, 1288, 1279, 1232, 1176, 1165, 1113, 1099, 1083, 985, 970, 934, 896, 874, 847, 818, 769, 641, 591, 557, 553, 531, 512, 498, 469, 451, 413, 398, 393, 358, 341, 331, 316, 265, 242, 228, 214, 209, 203, 182, 169, 136, 129, 123, 93, 80, 77, 65, 56, 49, -977]}, "positions_Å": {"the saddle": "Co49 11.14 0.73 12.04; Co55 6.14 -3.59 12.06; Co57 6.19 0.69 12.23; Co58 4.93 2.86 12.01; Co60 7.33 -1.48 11.99; Co61 8.67 0.72 12.00; Co62 7.37 2.86 12.18; Ru65 8.07 -0.51 14.17; C66 7.99 2.47 15.42; C67 7.14 3.08 14.30; C68 5.96 2.35 13.86; C69 5.69 1.01 14.35; C70 6.50 0.40 15.37; C71 7.74 1.01 15.71; H72 7.72 3.01 16.33; H73 9.05 2.66 15.27; H74 6.93 4.13 14.49; H75 8.29 3.42 13.32; H76 5.02 2.98 13.83; H77 4.65 0.69 14.33; H78 6.05 -0.35 16.01; H79 8.20 0.69 16.64; C80 9.72 0.54 13.65; O81 10.74 0.94 14.17; C82 7.01 -2.22 13.72; O83 6.48 -3.16 14.24; C84 9.01 -1.53 15.40; O85 9.62 -2.19 16.12", "the path's end": "Co49 11.13 0.73 12.04; Co50 9.84 2.87 11.95; Co51 8.61 5.00 11.96; Co55 6.14 -3.59 12.05; Co57 6.19 0.69 12.25; Co58 4.93 2.84 12.00; Co60 7.34 -1.48 11.99; Co61 8.65 0.73 12.02; Co62 7.39 2.88 12.30; Ru65 8.04 -0.51 14.17; C66 7.81 2.47 15.36; C67 6.85 3.01 14.33; C68 5.72 2.23 13.95; C69 5.56 0.86 14.38; C70 6.44 0.31 15.39; C71 7.64 1.00 15.70; H72 7.60 3.02 16.29; H73 8.85 2.71 15.13; H74 6.65 4.08 14.43; H75 8.73 3.65 13.02; H76 4.75 2.79 13.81; H77 4.56 0.45 14.34; H78 6.04 -0.45 16.05; H79 8.14 0.72 16.62; C80 9.69 0.56 13.67; O81 10.71 0.95 14.17; C82 7.02 -2.23 13.73; O83 6.50 -3.18 14.25; C84 8.99 -1.51 15.41; O85 9.61 -2.16 16.13"}, "notes_on_the_results": {"doubts": ["Another proposed path, which might be lower, came to nothing in DFT. It reacted in another way first."]}}, {"sort": "scission of its Ru–CO bond", "equation": "Ru(chd)(CO)₃ → Ru(chd)(CO)₂* + CO*", "reacting_bonds": {"where_the_path's_search_began": "with the molecule's Ru brought to a Co atom bonded to nine Co, and its C to a Co atom bonded to nine Co", "bonds_to_break": ["Ru65–C82"], "pairs_that_the_search_drew_together": ["Ru65–Co53", "C82–Co49"]}, "outcome": "One saddle was found on the path. The product has a lower form, which a learned potential found and DFT relaxed, and the way to it wasn't calculated. The reaction energy is that form's.", "values": [{"quantity": "barrier, from the bound molecule to the highest saddle", "eV": {"r²SCAN+rVV10": 0.31, "optB88-vdW": 0.08, "rev-vdW-DF2": 0.14, "RPBE": -0.04}, "agreement": "The slab's 3 methods with dispersion span 0.23 eV, or 74% of r²SCAN+rVV10's value. RPBE, without dispersion, has the opposite sign to r²SCAN+rVV10."}, {"quantity": "energy of the highest saddle, from the reactants apart", "eV": {"r²SCAN+rVV10": -2.52, "optB88-vdW": -2.34, "rev-vdW-DF2": -2.45, "RPBE": -0.01}}, {"quantity": "reaction energy with all the products on the surface, from the reactants apart", "eV": {"r²SCAN+rVV10": -3.29, "optB88-vdW": -3.1, "rev-vdW-DF2": -3.09, "RPBE": -0.78}}], "notes": ["In the potential, 1 of the 9 paths that were found reached the product with no saddle."], "states": [{"state": "the saddle", "is": "a saddle", "energy_eV": -2.52, "lengths_Å": {"Ru65–C82": 2.76, "Ru65–Co53": 2.5, "C82–Co49": 2.07}, "imaginary_wavenumber_per_cm": 33, "bonded_neighbours_Å": {"Co49": "C82 2.07, 9 Co at 2.44 to 2.51", "Co53": "C80 1.97, 9 Co at 2.40 to 2.57, Ru65 2.50", "Ru65": "C80 1.95, C84 2.10, C69 2.16, C70 2.17, C68 2.19, C71 2.21, Co53 2.50, Co52 2.68, Co56 2.76", "C82": "O83 1.19, Co52 1.85, Co64 2.07, Co49 2.07"}, "bader_charges_e": {"Co49": 0.12, "Co53": 0.03, "Ru65": 0.61, "C82": 0.55, "sum over the atoms from the gas": -1.45}, "moments_muB": {"cell": 113.65, "Co49": 1.68, "Co53": 1.56, "Ru65": 0.07, "C82": -0.09}, "work_function_eV": 4.2, "dipole_e_Å": 0.44, "other_bonds_since_the_reactants": "Co51–C84, Co51–O85, Co52–Ru65, Co52–C82, Co52–C84, Co53–C80, Co56–Ru65, Co56–C84 and 3 more formed"}, {"state": "the settled product", "bonded_neighbours_Å": {"Co49": "9 Co at 2.38 to 2.48", "Co53": "C80 1.95, 9 Co at 2.44 to 2.54, Ru65 2.52", "Ru65": "C84 1.99, C80 2.00, C69 2.19, C70 2.19, C68 2.22, C71 2.25, Co56 2.51, Co53 2.52, Co57 2.57", "C82": "O83 1.16, Co64 1.74"}, "bader_charges_e": {"Co49": 0.09, "Co53": 0.03, "Ru65": 0.53, "C82": 0.87}, "moments_muB": {"cell": 113.81, "Co49": 1.88, "Co53": 1.45, "Ru65": 0.06, "C82": -0.06}, "work_function_eV": 4.33, "dipole_e_Å": 0.38}]}, {"sort": "scission of its Ru–chd bond", "equation": "Ru(chd)(CO)₃ → Ru(CO)₃* + chd*", "outcome": "DFT joined no sound path from the reactants to the product. Nor did it find a saddle near the proposed top. The product has a lower form, which a learned potential found and DFT relaxed, and the way to it wasn't calculated. The reaction energy is that form's.", "doubts": ["Some of these results are doubtful; see the notes after them."], "values": [{"quantity": "barrier, from the bound molecule to the constrained top", "eV": {"r²SCAN+rVV10": 0.93, "optB88-vdW": 0.89, "rev-vdW-DF2": 0.99, "RPBE": 1.09}, "agreement": "The slab's 3 methods with dispersion span 0.10 eV, or 11% of r²SCAN+rVV10's value."}, {"quantity": "energy of the constrained top, from the reactants apart", "eV": {"r²SCAN+rVV10": -1.89, "optB88-vdW": -1.53, "rev-vdW-DF2": -1.6, "RPBE": 1.12}}, {"quantity": "reaction energy with all the products on the surface, from the reactants apart", "eV": {"r²SCAN+rVV10": -2.9, "optB88-vdW": -2.55, "rev-vdW-DF2": -2.58, "RPBE": -0.06}}], "states": [{"state": "the constrained top", "lengths_Å": {"Ru65–C68": 4.21, "Ru65–C69": 4.23, "Ru65–C70": 3.73, "Ru65–C71": 3.09, "Ru65–Co60": 2.46, "C69–Co57": 2.13}, "bonded_neighbours_Å": {"Co57": "C68 2.05, C69 2.13, 9 Co at 2.44 to 2.63", "Co60": "9 Co at 2.29 to 2.66, C82 2.30, Ru65 2.46", "Ru65": "C84 1.88, C82 1.99, C80 2.02, H73 2.01, Co64 2.42, Co60 2.46, Co61 2.71, Co59 2.81", "C68": "H76 1.13, C69 1.44, C67 1.52, Co57 2.05, Co58 2.35", "C69": "H77 1.13, C68 1.44, C70 1.46, Co57 2.13, Co53 2.20", "C70": "H78 1.09, C71 1.34, C69 1.46", "C71": "H79 1.08, C70 1.34, C66 1.49"}, "bader_charges_e": {"Co57": 0.16, "Co60": 0.02, "Ru65": 0.42, "C68": -0.22, "C69": -0.23, "C70": -0.03, "C71": -0.04}, "moments_muB": {"cell": 114.68, "Co57": 1.57, "Co60": 1.75, "Ru65": 0.19, "C68": -0.02, "C69": -0.02, "C70": 0.0, "C71": -0.01}, "work_function_eV": 4.37, "dipole_e_Å": 0.37}, {"state": "the settled product", "bonded_neighbours_Å": {"Co58": "9 Co at 2.36 to 2.49", "Ru65": "C80 1.88, C82 1.89, C84 1.90, Co60 2.44, Co57 2.49, Co56 2.69", "C68": "H76 1.10, C69 1.44, C67 1.53, Co54 2.26", "C69": "H77 1.09, C68 1.44, C70 1.45, Co54 1.98", "C70": "H78 1.10, C71 1.44, C69 1.45, Co49 2.29, Co53 2.34", "C71": "H79 1.09, C70 1.44, C66 1.51, Co49 2.05"}, "bader_charges_e": {"Co58": 0.01, "Ru65": 0.4, "C68": -0.24, "C69": -0.14, "C70": -0.22, "C71": -0.14}, "moments_muB": {"cell": 114.44, "Co58": 1.85, "Ru65": 0.01, "C68": 0.0, "C69": -0.05, "C70": -0.01, "C71": -0.08}, "work_function_eV": 4.64, "dipole_e_Å": 0.24}], "notes_on_the_results": {"doubts": ["Its top is no saddle, but a structure on the way that stands in for one, so it's rough.", "In the surface after the step the molecule comes within 1.5 Å of its periodic image, so the values are those of a crowded layer."]}}], "rates": {"about": "Rates are by transition-state theory, from each named method's energies on r²SCAN+rVV10's structures, with a value for each temperature. The spread is the range of the methods' logarithms. rev-vdW-DF2 and optB88-vdW are close kin, so their agreement shows little. Gases are ideal, with their translation, rigid rotation, symmetry number and spin. Calculated vibrations are r²SCAN+rVV10's harmonic ones, of the whole molecule and of the surface's light atoms that it engages. A small imaginary one counts as real, and any under 50 cm⁻¹ is raised to that. Estimated vibrations come from a rule of ours, which turns a gas's rigid motions into soft vibrations and is fitted to calculated ones, so their prefactors are only typical ones. On 919 calculated states, most of them outside that fit, it misses the free energy's thermal part by 12% on average (about 13-fold in a rate at 280 °C), and by far more with bulky ligands, so it's shifted to match a like calculated state where there is one. Every site is taken to cover 0.2 nm², to match the calculated one, to ignore its neighbours and to trap each molecule that strikes it while it's empty. Desorption follows from that by detailed balance. “At once” marks a constant over kT/h, about 10¹³ s⁻¹, where this theory fails and no spread is given. A reaction's rate is how fast an unreacted site is converted for good, if that were its only reaction. A product can fall back until its by-product leaves, or until a further step uses it up, which is assumed to take a second. Only the time that a site spends unreacted is counted, so a rate can exceed that step's. An H atom that splits off an arriving molecule on a metal is assumed not to return. The rate includes the wait for a molecule, so it can't exceed the collisions, and methods that all reach that limit may still differ on the barrier. Tunnelling, other conformers and a weakly bound molecule's free gliding are left out, so the spread isn't the whole error. These are single steps on an ideal face, and not rates of growth.", "celsius": [150, 250, 350, 450], "gas_pressure_Pa": 10, "log10_collisions_with_a_site_per_second": [4.2, 4.2, 4.1, 4.1], "the_whole_molecule": {"vibrations": "calculated", "entropy_of_adsorption_J_per_mol_K_at_250_C_and_1_bar": -239, "desorption": {"log10_prefactor_per_second_at_250_C": 20.4, "arrhenius_activation_energy_eV_at_250_C": {"r²SCAN+rVV10": 2.81, "rev-vdW-DF2": 2.58, "optB88-vdW": 2.41}, "log10_rate_constant_per_second": {"r²SCAN+rVV10": [-13.1, -6.7, -2.3, 0.8], "rev-vdW-DF2": [-10.4, -4.5, -0.5, 2.4], "optB88-vdW": [-8.3, -2.8, 0.9, 3.6], "spread": [4.8, 3.9, 3.2, 2.8]}}, "log10_share_of_sites_taken_if_it_did_not_react": {"r²SCAN+rVV10": [0.0, 0.0, 0.0, 0.0], "rev-vdW-DF2": [0.0, 0.0, 0.0, 0.0], "optB88-vdW": [0.0, 0.0, 0.0, -0.1], "spread": [0.0, 0.0, 0.0, 0.1]}}, "reactions": [{"equation": "Ru(chd)(CO)₃ → C₉H₇O₃Ru* + H*, by C–H scission", "note": "By r²SCAN+rVV10 at 150 °C its H could return within a second, so its rate holds only if that H is carried off.", "vibrations": "calculated and estimated", "over_its_transition_state_from_the_bound_molecule": {"log10_prefactor_per_second_at_250_C": 14.3, "arrhenius_activation_energy_eV_at_250_C": {"r²SCAN+rVV10": 0.38, "rev-vdW-DF2": 0.38, "optB88-vdW": 0.41}, "log10_rate_constant_per_second": {"r²SCAN+rVV10": [9.8, 10.6, 11.2, 11.7], "rev-vdW-DF2": [9.8, 10.6, 11.2, 11.7], "optB88-vdW": [9.4, 10.3, 11.0, 11.5], "spread": [0.4, 0.3, 0.2, 0.2]}}, "log10_reverse_rate_constant_per_second": {"r²SCAN+rVV10": [9.4, 9.9, 10.3, 10.6], "rev-vdW-DF2": [9.8, 10.2, 10.6, 10.8], "optB88-vdW": [9.2, 9.8, 10.2, 10.5], "spread": [0.6, 0.4, 0.4, 0.3]}, "log10_chance_that_a_colliding_molecule_reacts_before_it_leaves": {"r²SCAN+rVV10": [0.0, 0.0, 0.0, 0.0], "rev-vdW-DF2": [0.0, 0.0, 0.0, 0.0], "optB88-vdW": [0.0, 0.0, 0.0, 0.0], "spread": [0.0, 0.0, 0.0, 0.0]}, "log10_rate_per_site_per_second_if_it_were_the_only_reaction": {"r²SCAN+rVV10": [4.2, 4.2, 4.1, 4.1], "rev-vdW-DF2": [4.2, 4.2, 4.1, 4.1], "optB88-vdW": [4.2, 4.2, 4.1, 4.1], "spread": [0.0, 0.0, 0.0, 0.0]}}, {"equation": "Ru(chd)(CO)₃ → Ru(chd)(CO)₂* + CO*", "vibrations": "calculated", "over_its_transition_state_from_the_bound_molecule": {"log10_prefactor_per_second_at_250_C": 13.2, "log10_rate_constant_per_second": {"r²SCAN+rVV10": [9.5, 10.2, 10.7, 11.0], "rev-vdW-DF2": [11.4, 11.8, 12.0, 12.2], "optB88-vdW": [12.2, 12.4, 12.5, 12.6], "spread": [2.7, 2.2, 1.8, 1.6]}}, "log10_rate_per_site_per_second_if_it_were_the_only_reaction": {"r²SCAN+rVV10": [4.2, 4.1, 4.1, 4.0], "rev-vdW-DF2": [4.2, 4.1, 4.1, 4.1], "optB88-vdW": [4.2, 4.2, 4.1, 4.1], "spread": [0.0, 0.1, 0.0, 0.1]}}, {"equation": "Ru(chd)(CO)₃ → Ru(CO)₃* + chd*", "note": "A constrained structure stands in for its transition state, so its rate is rough. By r²SCAN+rVV10 at 250 °C its product mostly falls back, so its rate rests on the assumed further step, and would be higher if that is quicker, as when its parts move apart on the metal or one of them desorbs.", "vibrations": "calculated and estimated", "over_its_transition_state_from_the_bound_molecule": {"log10_prefactor_per_second_at_250_C": 13.2, "log10_rate_constant_per_second": {"r²SCAN+rVV10": [2.0, 4.1, 5.6, 6.6], "rev-vdW-DF2": [1.3, 3.5, 5.1, 6.2], "optB88-vdW": [2.5, 4.6, 6.0, 7.0], "spread": [1.2, 1.1, 0.9, 0.8]}}, "log10_rate_per_site_per_second_if_it_were_the_only_reaction": {"r²SCAN+rVV10": [1.9, 2.6, 2.5, 2.4], "rev-vdW-DF2": [1.1, 1.6, 1.7, 1.8], "optB88-vdW": [2.5, 3.1, 2.9, 2.7], "spread": [1.4, 1.5, 1.2, 0.9]}}]}, "run_times": ["placing of the adsorbate's starts, by geometry alone: 4 s on 4 vCPUs (Intel Xeon).", "relaxations with a learned potential, and not DFT, 2 runs (85 atoms): 2 to 39 s each on one shared H100.", "anneals by molecular dynamics, and relaxations with a learned potential, and not DFT, 5 runs (85 atoms): 22 to 66 s each on one shared H100.", "search for poses with the learned potential PET-MAD-S 1.6.0 and D3 (85 atoms): 836 s on 16 vCPUs (AMD EPYC).", "search for poses with the learned potential PET-OMat-S 1.0.0 and D3 (85 atoms): 568 s on 16 vCPUs (AMD EPYC).", "r²SCAN+rVV10 relaxation in our DFT code, with the learned potential PET-OMat choosing the steps (64 atoms): 380 s on 16 vCPUs (AMD EPYC).", "r²SCAN+rVV10 single point in our DFT code, with a search for lower electronic states, 17 runs (64 to 85 atoms): 351 to 1,555 s each on 16 vCPUs (AMD EPYC, Intel Xeon).", "r²SCAN+rVV10 relaxation of a molecule in our DFT code, with the learned potential PET-MAD choosing the steps (21 atoms): 39 s on 8 vCPUs (AMD EPYC).", "r²SCAN+rVV10 single point of a molecule in our DFT code, with a search for lower electronic states (21 atoms): 40 s on 8 vCPUs (AMD EPYC).", "r²SCAN+rVV10 relaxation in our DFT code, with the learned potential PET-MAD choosing the steps, 12 runs (85 atoms): 800 to 4,151 s each on 16 vCPUs (AMD EPYC, Intel Xeon).", "search for the step's paths with the learned potential PET-MAD and D3(BJ), 3 runs (85 atoms): 2,185 to 5,206 s each on 32 vCPUs (AMD EPYC, Intel Xeon).", "r²SCAN+rVV10 search for saddles and their ends in our DFT code, with the learned potential PET-MAD choosing the steps, 4 runs (85 atoms): 5,972 to 55,138 s each on 32 vCPUs (Intel Xeon).", "r²SCAN+rVV10 search for saddles and their ends in our DFT code, with the learned potential PET-MAD choosing the steps, 2 runs (85 atoms): 10,297 to 24,597 s each on 16 vCPUs (AMD EPYC, Intel Xeon).", "rev-vdW-DF2 single point of a molecule in our DFT code, with a search for lower electronic states (21 atoms): 34 s on 8 vCPUs (AMD EPYC).", "optB88-vdW single point of a molecule in our DFT code, with a search for lower electronic states (21 atoms): 30 s on 8 vCPUs (AMD EPYC).", "RPBE single point of a molecule in our DFT code, with a search for lower electronic states (21 atoms): 24 s on 8 vCPUs (AMD EPYC).", "rev-vdW-DF2 single point in our DFT code, with a search for lower electronic states, 6 runs (64 to 85 atoms): 185 to 415 s each on 16 vCPUs (AMD EPYC, Intel Xeon).", "optB88-vdW single point in our DFT code, with a search for lower electronic states, 6 runs (64 to 85 atoms): 155 to 778 s each on 16 vCPUs (AMD EPYC, Intel Xeon).", "RPBE single point in our DFT code, with a search for lower electronic states, 6 runs (64 to 85 atoms): 143 to 434 s each on 16 vCPUs (AMD EPYC, Intel Xeon).", "rev-vdW-DF2 single points on 3 structures in our DFT code, with a search for lower electronic states, 3 runs (85 atoms): 794 to 1,823 s each on 16 vCPUs (AMD EPYC, Intel Xeon).", "optB88-vdW single points on 3 structures in our DFT code, with a search for lower electronic states, 3 runs (85 atoms): 657 to 2,711 s each on 16 vCPUs (AMD EPYC, Intel Xeon).", "RPBE single points on 3 structures in our DFT code, with a search for lower electronic states, 3 runs (85 atoms): 799 to 2,156 s each on 16 vCPUs (AMD EPYC, Intel Xeon).", "search for the lowest product with the learned potential PET-MAD and D3(BJ) (85 atoms): 420 s on 16 vCPUs (AMD EPYC).", "r²SCAN+rVV10 search near a path's top in our DFT code, with the learned potential PET-MAD choosing the steps (85 atoms): 2,423 s on 16 vCPUs (AMD EPYC).", "r²SCAN+rVV10 force constants by finite differences in our DFT code, 21 runs (64 to 85 atoms): 691 to 7,852 s each on 16 vCPUs (AMD EPYC, Intel Xeon).", "r²SCAN+rVV10 force constants by finite differences in our DFT code (21 atoms): 882 s on 8 vCPUs (AMD EPYC)."]}